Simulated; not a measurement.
{"film": "amorphous In–Ga–Zn oxide (In:Ga:Zn = 4:2:3)", "defect": "one added H", "series": "Added H atoms in amorphous In–Ga–Zn oxide (In:Ga:Zn = 4:2:3), from site to site", "method": "Plane-wave PAW DFT in our DFT code, at the one k-point (¼, ¼, ¼) and at the film's own fixed lattice. r²SCAN found the structures, with the middle of a smooth cutoff at 330 eV in the searches and then at 540 eV. HSE06, DD-PBE0 and HISS are single points at those structures, at 510 eV. DD-PBE0 has 1/ε∞ = 0.267 of exact exchange, by the film's calculated ε∞, and HISS is a double range-separated hybrid. An even number of electrons was relaxed without spin, and then tested for a lower magnetic state in r²SCAN, but in the hybrids only at saddles with a narrow gap. \"HSE06, relaxed\" is no single point, but has each structure converged again in HSE06. At each charge DFT relaxed starting structures about the site, and for a full shell that stayed there a learned potential proposed more. The lowest form at the site was taken, which needn't be the lowest in the cell. Where hops were searched, it then settled, step by step, into any lower minimum that it reaches with its electrons kept, either over less than 0.2 eV or, if that minimum is no hop away, by a way no higher than its lowest hop. Values are for the settled form unless they say otherwise. H was searched throughout one sphere, of radius 3.5 Å about an O, so its forms lie at different places. At +1 it's a hydroxyl. At −1 it was searched as H⁻ on metal, and separately as a hydroxyl beside two electrons that metals trap within 4.2 Å of the H, and a level takes the lower of those in each method unless it says otherwise. That second search mostly began by drawing two metals together as the O between them made way. It had no learned potential, hops or settling, so how fast its form arises is unknown, and charge 0 wasn't started from it. A hop moves an O or H by over 1.5 Å to another site, or changes what an H is bonded to. It keeps any trapped electrons at every minimum and saddle on its way, and in r²SCAN has a barrier back of at least 0.15 eV. Its barrier is r²SCAN's highest saddle over the start, with no zero-point energy or correction for images. Where it has several, those within 0.1 eV of that one were tested too, and some lower ones, as where its prefactor is large. Its rate adds the waiting time over any of them that lengthens the wait by a quarter or more in some method. An untested one may still be the slowest. A rate is along that one way, and counts no time in any minimum but the start. A hop's end may fall further. A single hop may be undone, so these aren't the activation energies of diffusion. Climbing-image nudged elastic bands (NEBs) ran towards the likeliest neighbouring minima. A saddle was sought at each hump, and any that converged was relaxed down both sides, until saddles, or NEBs with no hump, joined the two ends, or a few rounds had run. The lowest hops found are given, with each sort of end in turn. Rates are from harmonic transition-state theory with quantum modes and no thermal expansion, times Skodje and Truhlar's tunnelling factor for a parabolic barrier. A prefactor is one saddle's rate divided by exp(−barrier/kT), so it includes the zero-point energy, which the barrier leaves out. Every method's rate has r²SCAN's prefactor, in which any other mode within 15 cm⁻¹ of zero counts as 15. The modes are the whole cell's, at the lower cutoff. Structures and charges are r²SCAN's. In, Ga and Zn count as bonded to O within 2.65, 2.35 and 2.5 Å, and to H within 2.45, 2.2 and 2.25. A bond to O is broken or made if it passes that by 0.15 Å on both sides. Coordinates are in Å from the O, the vacant site, the H or the middle of two H.", "film's_making": "The film is modelled by 6 cubic, periodic and stoichiometric cells of 168 atoms, with no surface and no hydrogen of their own. A learned potential cooled each from a melt, at 10 K/ps from 1,900 to 700 K, at no pressure. 2 more of this film's cells were dropped for beginning to crystallise. r²SCAN relaxed the cells to zero pressure, though a cube keeps a shear stress of about 1 GPa, and aged them: it put a vacancy (neutral, and +2) or a proton at each O, or a hydride beside each metal atom, relaxed, undid that and relaxed again, and kept any form that was over 0.04 eV lower with no O–O or metal–metal bond. A wider search can still find lower ones. A sputtered or ALD film isn't made so, and its structure may differ.", "known_errors": "At 34 sites r²SCAN's search was repeated with twice the effort and another seed. Of their 50 lowest barriers, 37 stayed within 0.05 eV. The rest moved by a median of 24%, and three several-fold, mostly as the defect began in another form. At the full cutoff and with opposite finite differences, 12 hops' r²SCAN prefactors moved by 0.08 of a decade (root mean square; 20%), but the harmonic approximation itself wasn't tested. Converged again in cells eight times as large, in r²SCAN at the lower cutoff, 61 barriers moved by 0.10 eV (root mean square; 12% of their mean), and most where the defect rearranges the film widely. Nine more had saddles whose filled level lay over r²SCAN's conduction edge or within 0.3 eV of it, and at least four of those ionised. Even with their electrons kept at the defect, the nine fell by 25% on average (17% in HSE06 at those structures), and two by over 75%. At the same structures, 31 r²SCAN barriers differed in VASP by 0.05 eV (root mean square; 6%). Against the RPA at the same structures, 36 barriers of defects with H were on average 12% lower in r²SCAN, and 7 to 8% in HSE06 and DD-PBE0, while HISS's scattered by 12%. For 24 of bare vacancies, the root mean square difference was 5% in HSE06 and DD-PBE0, 10% in r²SCAN and 14% in HISS. ", "lab_check": "We found no measurement of single hops in a film, or of H⁻'s, so only H⁺'s long-range diffusion was tested. For H⁺ in crystalline In₂O₃, HSE06's diffusivity at 450 °C was 6 times the measured one, within our bar of 30 times, but its activation energy was 44% (0.21 eV) too high, which misses our bar of 25%. In amorphous InGaZnO₄, HSE06's diffusivity (a geometric mean of eight cells) was off from four measured ones by a factor of 12 (from the logarithms' root mean square), within the bar of 30, being about 12 times too low at 100 °C and 19 times too high at 400. Its activation energy was 54% (0.44 eV) over the slope through those four, which misses the bar of 25%, and the other methods' were 46 to 68% over. The search was widened after the first comparison, in which HSE06 had a factor of 14 and 61%. The four are from one study, by way of a later paper's figure, of films rich in H whose ratio we took to be 1:1:1, and don't lie on one line: deuterium's slope up to 200 °C is 0.89 eV, and H's from 300 °C is 1.29. In crystalline ZnO, where we set no bar as measured slopes disagree, HSE06's diffusivity at 300 °C was about 85 times two measured ones, which traps may lower. Models of films' anneals and transistors' drift that were built on like calculations have missed their tests against measurements.", "cell": {"atoms": "In32 Ga16 Zn24 O96", "side_Å": 12.93, "film's_density_g/cm³": 6.04}, "site": "cell 2, site 107, an O that was chosen at random, apart from its cell's others", "charges": [{"charge": "+1", "start": {"hydrogen_is": "a hydroxyl", "hydrogen": [{"nearest_O_Å": 1.017, "next_O_Å": 1.51, "between_those_O_Å": 2.52, "nearest_O's_metals": "Zn at 1.94 Å (5 O), In at 2.11 Å (5 O)", "Bader_charge_e": 0.62}]}, "search": "32 relaxations at neighbouring places, 39 NEBs and 60 saddles", "hops": [{"hop": "the proton moves to another O", "saddles_on_the_way": 1, "H_moves_Å": [0.45], "film's_change": {"furthest_move": "O by 0.84 Å", "move_over_0.5_Å": "2 O and 1 Ga", "bonds_broken": "1 Ga–O", "bonds_made": "1 Ga–O and 1 Zn–O"}, "saddle": {"its_unstable_mode_moves_most": "H", "hydrogen": [{"nearest_O_Å": 1.147, "next_O_Å": 1.3, "between_those_O_Å": 2.45, "nearest_O's_metals": "Zn at 1.98 Å (5 O), Ga at 1.98 Å (4 O), In at 2.20 Å (6 O)", "Bader_charge_e": 0.62}], "atoms_within_3.5_Å_of_the_moving_H_xyz": "H 0.00 0.00 0.00; O -0.84 0.21 -0.75; O 1.05 -0.13 0.77; Zn -1.81 1.42 0.49; In 0.53 -0.49 -2.32; Zn 0.02 -0.54 2.48; O 0.49 -2.31 -1.32; Ga 2.60 0.83 0.34; In 1.72 -2.20 0.41; O -0.16 -2.35 1.68; Ga -2.59 -0.57 -1.25; O -1.69 0.59 2.40; O 2.63 0.58 -1.54; O 1.82 2.68 0.38; O -0.85 3.10 0.71; O -3.46 0.17 0.25", "imaginary_wavenumber_cm⁻¹": 499}, "end": {"hydrogen_is": "a hydroxyl", "hydrogen": [{"nearest_O_Å": 1.001, "next_O_Å": 1.65, "between_those_O_Å": 2.65, "nearest_O's_metals": "Ga at 1.91 Å (5 O), Zn at 2.16 Å (5 O), In at 2.28 Å (6 O)", "Bader_charge_e": 0.62}]}, "end_over_the_start_eV": {"r²SCAN": 0.15, "HSE06": 0.15, "DD-PBE0": 0.15, "HISS": 0.2, "HSE06, relaxed": 0.16}, "barrier_eV": {"r²SCAN": 0.35, "HSE06": 0.35, "DD-PBE0": 0.36, "HISS": 0.44, "HSE06, relaxed": 0.36}, "barrier's_range_across_methods": {"eV": 0.09, "percent_of_their_mean": 24}, "zero-point_change_eV": -0.12, "rates": {"100 °C": {"prefactor_THz": 170.0, "log10_of_the_rate_per_second": {"r²SCAN": 9.5, "HSE06": 9.5, "DD-PBE0": 9.3, "HISS": 8.3, "HSE06, relaxed": 9.3}, "range_in_decades": 1.2, "H's_rate_over_D's": 2.9}, "250 °C": {"prefactor_THz": 66.0, "log10_of_the_rate_per_second": {"r²SCAN": 10.4, "HSE06": 10.4, "DD-PBE0": 10.3, "HISS": 9.6, "HSE06, relaxed": 10.3}, "range_in_decades": 0.9, "H's_rate_over_D's": 2.1}, "400 °C": {"prefactor_THz": 41.0, "log10_of_the_rate_per_second": {"r²SCAN": 11.0, "HSE06": 11.0, "DD-PBE0": 10.9, "HISS": 10.3, "HSE06, relaxed": 10.9}, "range_in_decades": 0.7, "H's_rate_over_D's": 1.8}}}, {"hop": "the proton moves to another O", "saddles_on_the_way": 3, "H_moves_Å": [2.27], "film's_change": {"furthest_move": "Zn by 1.22 Å", "move_over_0.5_Å": "1 Zn, 2 O and 1 Ga", "bonds_broken": "1 Ga–O and 3 Zn–O", "bonds_made": "1 Ga–O and 1 Zn–O"}, "saddle": {"its_unstable_mode_moves_most": "H", "hydrogen": [{"nearest_O_Å": 1.192, "next_O_Å": 1.25, "between_those_O_Å": 2.37, "nearest_O's_metals": "Ga at 1.91 Å (4 O), Zn at 1.92 Å (4 O), In at 2.23 Å (6 O)", "Bader_charge_e": 0.6}], "atoms_within_3.5_Å_of_the_moving_H_xyz": "H 0.00 0.00 0.00; O -0.49 1.08 -0.16; O 0.75 -0.94 -0.35; In 1.08 0.70 -1.70; O -2.02 -1.23 -0.25; Ga -2.29 0.57 -0.54; Zn -0.09 2.14 1.38; O 1.65 1.13 1.72; In 2.23 -0.96 1.20; In -0.65 -2.08 -1.67; O 0.37 -1.26 2.43; O -0.54 -0.27 -2.82; In -1.29 -2.14 1.54", "imaginary_wavenumber_cm⁻¹": 862}, "end": {"hydrogen_is": "a hydroxyl", "hydrogen": [{"nearest_O_Å": 0.977, "next_O_Å": 2.05, "between_those_O_Å": 2.72, "nearest_O's_metals": "In at 2.18 Å (6 O), In at 2.18 Å (6 O), In at 2.33 Å (6 O)", "Bader_charge_e": 0.59}]}, "end_over_the_start_eV": {"r²SCAN": 0.15, "HSE06": 0.18, "DD-PBE0": 0.17, "HISS": 0.14, "HSE06, relaxed": 0.19}, "barrier_eV": {"r²SCAN": 0.43, "HSE06": 0.48, "DD-PBE0": 0.49, "HISS": 0.54, "HSE06, relaxed": 0.49}, "barrier's_range_across_methods": {"eV": 0.11, "percent_of_their_mean": 22}, "zero-point_change_eV": -0.1, "other_saddles_that_slow_it": [{"over_r²SCAN's_highest_eV": {"r²SCAN": -0.05, "HSE06": -0.09, "DD-PBE0": -0.1, "HISS": -0.15}, "imaginary_wavenumber_cm⁻¹": 80, "zero-point_change_eV": 0.0, "prefactor_THz": {"100 °C": 2.3, "250 °C": 2.8, "400 °C": 3.1}}], "rates": {"100 °C": {"prefactor_THz": 70.0, "log10_of_the_rate_per_second": {"r²SCAN": 7.1, "HSE06": 7.0, "DD-PBE0": 6.9, "HISS": 6.4, "HSE06, relaxed": 6.8}, "range_in_decades": 0.7, "H's_rate_over_D's": 1.1}, "250 °C": {"prefactor_THz": 26.0, "log10_of_the_rate_per_second": {"r²SCAN": 8.6, "HSE06": 8.5, "DD-PBE0": 8.4, "HISS": 8.1, "HSE06, relaxed": 8.4}, "range_in_decades": 0.6, "H's_rate_over_D's": 1.2}, "400 °C": {"prefactor_THz": 16.0, "log10_of_the_rate_per_second": {"r²SCAN": 9.5, "HSE06": 9.3, "DD-PBE0": 9.3, "HISS": 9.0, "HSE06, relaxed": 9.2}, "range_in_decades": 0.5, "H's_rate_over_D's": 1.2}}, "notes": ["Its rates, and H's over D's (in r²SCAN), count the other saddle given too, while the barrier and the prefactor beside them are those of r²SCAN's highest alone. A height over it is from single points at both saddles, as the search left them, with spin tested only at a narrow gap. Relaxed HSE06 takes HSE06's."]}, {"hop": "the proton moves to another O", "saddles_on_the_way": 3, "at_the_highest": "H turns on its O", "H_moves_Å": [2.62], "film's_change": {"furthest_move": "Zn by 1.24 Å", "move_over_0.5_Å": "1 Zn, 1 O and 1 Ga", "bonds_broken": "1 Ga–O and 2 Zn–O", "bonds_made": "1 Ga–O and 1 Zn–O"}, "saddle": {"its_unstable_mode_moves_most": "H", "hydrogen": [{"nearest_O_Å": 0.96, "next_O_Å": 2.16, "between_those_O_Å": 2.94, "nearest_O's_metals": "Zn at 1.90 Å (4 O), In at 2.09 Å (6 O)", "Bader_charge_e": 0.56}], "atoms_within_3.5_Å_of_the_moving_H_xyz": "H 0.00 0.00 0.00; O 0.79 0.52 0.13; O -0.64 -2.04 0.31; Ga -2.01 -0.91 -0.05; Zn 0.90 0.94 1.98; O -1.79 0.16 -1.55; In 2.10 -0.54 -1.11; O -2.20 0.15 1.42; O 0.51 -1.45 -2.37; O 0.27 2.86 -1.22; O 2.11 -2.37 -0.09; In -1.80 2.36 -1.29; Ga -0.83 -0.44 -3.11; In 0.36 -3.20 -1.13; O 2.60 -0.11 2.28", "imaginary_wavenumber_cm⁻¹": 552}, "end": {"hydrogen_is": "a hydroxyl", "hydrogen": [{"nearest_O_Å": 1.065, "next_O_Å": 1.4, "between_those_O_Å": 2.47, "nearest_O's_metals": "Ga at 1.91 Å (4 O), In at 2.27 Å (5 O), In at 2.32 Å (5 O)", "Bader_charge_e": 0.62}]}, "end_over_the_start_eV": {"r²SCAN": -0.13, "HSE06": -0.12, "DD-PBE0": -0.12, "HISS": -0.11, "HSE06, relaxed": -0.11}, "barrier_eV": {"r²SCAN": 0.63, "HSE06": 0.7, "DD-PBE0": 0.7, "HISS": 0.76, "HSE06, relaxed": 0.7}, "barrier's_range_across_methods": {"eV": 0.13, "percent_of_their_mean": 18}, "zero-point_change_eV": -0.05, "rates": {"100 °C": {"prefactor_THz": 130.0, "log10_of_the_rate_per_second": {"r²SCAN": 5.6, "HSE06": 4.7, "DD-PBE0": 4.6, "HISS": 3.9, "HSE06, relaxed": 4.7}, "range_in_decades": 1.7, "H's_rate_over_D's": 1.3}, "250 °C": {"prefactor_THz": 120.0, "log10_of_the_rate_per_second": {"r²SCAN": 8.0, "HSE06": 7.4, "DD-PBE0": 7.3, "HISS": 6.8, "HSE06, relaxed": 7.4}, "range_in_decades": 1.2, "H's_rate_over_D's": 1.2}, "400 °C": {"prefactor_THz": 120.0, "log10_of_the_rate_per_second": {"r²SCAN": 9.4, "HSE06": 8.9, "DD-PBE0": 8.8, "HISS": 8.4, "HSE06, relaxed": 8.9}, "range_in_decades": 0.9, "H's_rate_over_D's": 1.2}}}]}, {"charge": "−1", "start": {"hydrogen_is": "H on metal", "hydrogen": [{"nearest_O_Å": 2.533, "its_metals": "Zn at 1.69 Å (4 O), In at 1.95 Å (5 O)", "Bader_charge_e": -0.46}]}, "search": "22 relaxations at neighbouring places, 17 NEBs and 23 saddles", "ionising": "It can give electrons to the conduction band, as it becomes a hydroxyl. In r²SCAN the lowest such way found has its top 0.93 eV over the start. That is only an upper bound, and has no rate, since the band lies well over its true edge at this k-point.", "hops": [{"hop": "H moves among the metals", "saddles_on_the_way": 3, "H_moves_Å": [4.09], "film's_change": {"furthest_move": "Zn by 1.33 Å", "move_over_0.5_Å": "1 Zn, 2 O and 1 Ga", "bonds_broken": "1 In–O, 1 Ga–O and 1 Zn–O", "bonds_made": "1 In–O, 1 Ga–O and 1 Zn–O"}, "saddle": {"its_unstable_mode_moves_most": "H", "hydrogen": [{"nearest_O_Å": 2.379, "its_metals": "Zn at 1.69 Å (4 O), Ga at 1.78 Å (4 O)", "Bader_charge_e": -0.46}], "atoms_within_3.5_Å_of_the_moving_H_xyz": "H 0.00 0.00 0.00; Zn 1.62 0.43 -0.12; Ga -0.51 -0.44 1.65; O 1.27 0.21 2.00; O -1.91 -0.24 -1.47; O 1.21 0.76 -2.04; O -0.85 -2.16 1.04; Ga -0.59 0.59 -2.41; O -1.99 0.78 1.52; In -1.88 -2.45 -0.74; Ga 1.45 2.09 2.21; O 2.62 2.07 0.48; O 3.34 -0.44 -0.81", "imaginary_wavenumber_cm⁻¹": 75}, "end": {"hydrogen_is": "H on metal", "hydrogen": [{"nearest_O_Å": 2.497, "its_metals": "Ga at 1.72 Å (4 O), Zn at 1.79 Å (4 O)", "Bader_charge_e": -0.47}]}, "end_over_the_start_eV": {"r²SCAN": 0.16, "HSE06": 0.22, "DD-PBE0": 0.23, "HISS": 0.35, "HSE06, relaxed": 0.23}, "barrier_eV": {"r²SCAN": 0.92, "HSE06": 0.92, "DD-PBE0": 0.94, "HISS": 1.08, "HSE06, relaxed": 0.92}, "barrier's_range_across_methods": {"eV": 0.16, "percent_of_their_mean": 17}, "zero-point_change_eV": -0.05, "rates": {"100 °C": {"prefactor_THz": 42.0, "log10_of_the_rate_per_second": {"r²SCAN": 1.2, "HSE06": 1.2, "DD-PBE0": 0.9, "HISS": -0.9, "HSE06, relaxed": 1.2}, "range_in_decades": 2.1, "H's_rate_over_D's": 0.9}, "250 °C": {"prefactor_THz": 36.0, "log10_of_the_rate_per_second": {"r²SCAN": 4.7, "HSE06": 4.7, "DD-PBE0": 4.5, "HISS": 3.2, "HSE06, relaxed": 4.7}, "range_in_decades": 1.5, "H's_rate_over_D's": 1.0}, "400 °C": {"prefactor_THz": 34.0, "log10_of_the_rate_per_second": {"r²SCAN": 6.6, "HSE06": 6.6, "DD-PBE0": 6.5, "HISS": 5.5, "HSE06, relaxed": 6.6}, "range_in_decades": 1.2, "H's_rate_over_D's": 1.0}}}, {"hop": "H moves among the metals", "saddles_on_the_way": 2, "H_moves_Å": [3.65], "film's_change": {"furthest_move": "Zn by 1.37 Å", "move_over_0.5_Å": "1 Zn, 2 O and 1 Ga", "bonds_broken": "1 In–O, 1 Ga–O and 1 Zn–O", "bonds_made": "1 Ga–O and 1 Zn–O"}, "saddle": {"its_unstable_mode_moves_most": "H", "hydrogen": [{"nearest_O_Å": 1.942, "its_metals": "In at 1.72 Å (4 O)", "Bader_charge_e": -0.31}], "atoms_within_3.5_Å_of_the_moving_H_xyz": "H 0.00 0.00 0.00; In -1.69 -0.28 0.00; O 1.42 1.30 0.24; Zn 2.53 -0.24 0.40; O -1.60 -0.20 2.24; O -1.43 -2.26 -0.75; Zn 1.80 1.57 -1.61; O -1.83 0.11 -2.24; O 2.21 -1.92 -0.54; In 0.50 -2.72 -1.38; O 1.38 -0.81 2.67; Ga 1.16 2.56 1.47; Ga -0.06 0.20 3.20; Ga -0.45 -0.04 -3.43; O 1.20 0.74 -3.18", "imaginary_wavenumber_cm⁻¹": 185}, "end": {"hydrogen_is": "H on metal", "hydrogen": [{"nearest_O_Å": 2.38, "its_metals": "In at 1.89 Å (4 O), In at 2.13 Å (5 O)", "Bader_charge_e": -0.46}]}, "end_over_the_start_eV": {"r²SCAN": 0.58, "HSE06": 0.51, "DD-PBE0": 0.51, "HISS": 0.48, "HSE06, relaxed": 0.51}, "barrier_eV": {"r²SCAN": 1.02, "HSE06": 0.91, "DD-PBE0": 0.9, "HISS": 0.85, "HSE06, relaxed": 0.9}, "barrier's_range_across_methods": {"eV": 0.17, "percent_of_their_mean": 19}, "zero-point_change_eV": 0.0, "rates": {"100 °C": {"prefactor_THz": 3.8, "log10_of_the_rate_per_second": {"r²SCAN": -1.2, "HSE06": 0.3, "DD-PBE0": 0.4, "HISS": 1.1, "HSE06, relaxed": 0.4}, "range_in_decades": 2.3, "H's_rate_over_D's": 1.3}, "250 °C": {"prefactor_THz": 4.3, "log10_of_the_rate_per_second": {"r²SCAN": 2.8, "HSE06": 3.9, "DD-PBE0": 3.9, "HISS": 4.5, "HSE06, relaxed": 3.9}, "range_in_decades": 1.7, "H's_rate_over_D's": 1.2}, "400 °C": {"prefactor_THz": 4.5, "log10_of_the_rate_per_second": {"r²SCAN": 5.0, "HSE06": 5.9, "DD-PBE0": 5.9, "HISS": 6.3, "HSE06, relaxed": 5.9}, "range_in_decades": 1.3, "H's_rate_over_D's": 1.2}}}]}], "note_on_the_runs": "A run of rough relaxations has up to four, with the time of all and the steps of the longest.", "run_times": ["rough r²SCAN relaxations of a search, in our DFT code, 15 runs (169 atoms): 131 to 455 s each on 8 vCPUs (AMD EPYC).", "rough r²SCAN bands, with their saddles and descents, in our DFT code, 56 runs (169 atoms): 140 to 2,105 s each on 8 vCPUs (AMD EPYC, Intel Xeon).", "r²SCAN saddle search and single point, in our DFT code, 6 runs (169 atoms): 241 to 406 s each on 8 vCPUs (AMD EPYC).", "single points in HSE06, DD-PBE0, HISS, with the search for lower states, in our DFT code, 10 runs (169 atoms): 39 to 52 s each on one H200.", "HSE06 saddle search and single point, in our DFT code, 5 runs (169 atoms): 30 to 36 s each on one H200.", "r²SCAN relaxation and single point, in our DFT code, 5 runs (169 atoms): 188 to 343 s each on 8 vCPUs (AMD EPYC).", "HSE06 relaxation and single point, in our DFT code, 5 runs (169 atoms): 21 to 28 s each on one H200.", "the whole cell's rough r²SCAN force constants, by finite differences, in our DFT code, 2 runs (169 atoms): 199 to 213 s each on one H100.", "the whole cell's rough r²SCAN force constants, by finite differences, in our DFT code, 6 runs (169 atoms): 174 to 249 s each on one H200.", "single points in r²SCAN, HSE06, DD-PBE0, HISS, with the search for lower states, in our DFT code, 2 runs (169 atoms): 48 to 51 s each on one H100."]}